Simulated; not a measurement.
{"formula": "LiInS2", "space_group": "Pna2_1", "property": "relaxed structure and ground state", "method": {"name": "r²SCAN", "program": "ABINIT 10.8.3", "in_general": "The crystal is relaxed with density functional theory in ABINIT, a plane-wave PAW code, using r²SCAN, a meta-GGA functional, with spin. DFT starts from a learned potential's guess (PET-MAD or PET-OMat) where that lies near the starting structure, and from the starting structure too where the guess goes far. A few collinear magnetic orders are tried wherever a moment survives, and the relaxation keeps the starting symmetry unless such an order lowers it. All this is at 0 K, for perfectly ordered crystals, without zero-point energy, spin–orbit coupling, a Hubbard U or long-range dispersion forces. ABINIT's PAW files are the JTH set, which was made with PBE."}, "structure": {"cell": {"a": 6.937, "b": 8.097, "c": 6.531}, "sites": [["Li", "4a", 0.0856, 0.1241, 0], ["In", "4a", 0.0817, 0.6256, 0.0019], ["S", "4a", 0.0805, 0.6278, 0.3816], ["S", "4a", 0.0827, 0.1231, 0.3749]], "relaxed_in": "r²SCAN", "starting_structure": "a measured one from the Crystallography Open Database", "before_relaxation": {"space_group": "Pna2_1", "cell": {"a": 6.887, "b": 8.05, "c": 6.474}, "sites": [["Li", "4a", 0.0912, 0.1121, 0], ["In", "4a", 0.0805, 0.6256, 0.0119], ["S", "4a", 0.0802, 0.6296, 0.3923], ["S", "4a", 0.0842, 0.1263, 0.3862]]}}, "values": {"volume_Å3_per_atom": 22.93, "density_g_per_cm3": 3.37, "formation_energy_eV_per_atom": -1.139, "band_gap_eV": 2.74, "least_direct_gap_eV": 2.74, "magnetic_order": "none"}, "measured": ["Measured at an unlisted temperature: a = 6.887 Å, b = 8.050 Å and c = 6.474 Å (Doklady Akademii Nauk SSSR 280, 398, 1985; COD 1508502). The relaxed volume is 2.2% larger. In the measured cell, the relaxed fractional coordinates put every atom within 0.12 Å of its measured place."], "notes_on_the_results": {"notes": ["Relaxed LiInS₂: space group Pna2_1, 16 atoms in the primitive cell, 22.93 Å³ per atom, 3.37 g/cm³", "Neighbours: Li has 4 S (2 at 2.44, 1 at 2.45 and 1 at 2.46 Å) [LiS₄ tetrahedron]. In has 4 S (3 at 2.47 and 1 at 2.48 Å) [InS₄ tetrahedron]. S1 has 2 Li at 2.44 Å and 2 In at 2.47 and 2.48 Å. S2 has 2 Li at 2.45 and 2.46 Å and 2 In at 2.47 Å. The shortest Li–In distance is 3.99 Å.", "Formation energy: −1.139 eV per atom, from bcc Li (space group Im-3m), fcc In (space group Fm-3m) and orthorhombic S₈ (space group Fddd).", "Magnetism: no moments survive from a start with parallel spins.", "Band gap (r²SCAN): 2.74 eV, direct, at Γ."]}, "run_times": {"this_calculation": ["ABINIT, r²SCAN single point, 2 runs (16 atoms): 3.8 min (72 k-points) and 8.6 min (3×3×3 k-mesh, spin-polarised, light settings) on 16 vCPUs (Intel Xeon).", "The learned potential PET-OMat, finite-difference Hessian to precondition DFT's relaxation (16 atoms): 9 s on 4 vCPUs (Intel Xeon).", "ABINIT, r²SCAN relaxation (16 atoms, 3×3×3 k-mesh, 3 steps): 8.1 min on 16 vCPUs (Intel Xeon).", "ABINIT, r²SCAN single point with band energies (16 atoms, 36 k-points, bands at 70 k-points): 5.6 min on 16 vCPUs (AMD EPYC).", "Together these used 7.0 vCPU-hours."]}}